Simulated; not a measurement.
{"formula": "MnCoRhZn", "space_group": "F-43m", "property": "Bader charges", "method": {"name": "r²SCAN, with Bader's analysis of the density", "program": "our DFT code", "known_error": "In our tests on over 100 crystals, our DFT code's and VASP's mean charges of an element differed by 0.01 e in the median, and by about 0.3 e at most, in perchlorates, where our DFT code's match a calculation with all the electrons."}, "notes": ["A Bader charge is not an oxidation state: in a salt it's usually smaller, and in an alloy it also counts how the atoms share the space.", "Our own script averages the atoms' charges, and gives any maximum of the density on a bond between two like atoms of a non-metal or metalloid to those atoms.", "Electrons between the atoms, as in an electride, count as an atom's unless the density has a maximum there.", "The remaining notes are on the crystal's structure and ground state.", "r²SCAN puts the magnetic metals Cr, Fe and Co too low in energy beside many of their compounds, so one that has been made can seem unstable, most of all where that element is among its competing phases.", "r²SCAN can give a metal moments that are too large, or that the real one lacks, and can choose the wrong order."], "caution": "The crystal's structure or ground state is in some doubt; see the notes after the results.", "values": {"mean_charges_e": {"Mn": 0.71, "Co": -0.06, "Rh": -0.9, "Zn": 0.25}, "mean_basin_volumes_Å3": {"Mn": 10.6, "Co": 12.4, "Rh": 17.4, "Zn": 11.2}}, "structure": {"cell": {"a": 5.914}, "sites": [["Mn", "4a", 0, 0, 0], ["Co", "4c", 0.25, 0.25, 0.25], ["Rh", "4d", 0.75, 0.75, 0.75], ["Zn", "4b", 0.5, 0.5, 0.5]], "relaxed_in": "r²SCAN", "starting_structure": "a calculated one from the Open Quantum Materials Database"}, "ground_state": {"method": "r²SCAN", "program": "our DFT code", "energy_above_hull_meV_per_atom": 91, "magnetic_order": "antiferromagnetic"}, "notes_on_the_results": {"notes": ["The remaining notes are on the crystal's structure and ground state.", "In its magnetic order, a distortion strains the crystal by up to 1.3% and shifts atoms by up to 0.03 Å, which is averaged out in the structure that is given."]}, "run_times": {"this_property": ["Our DFT code, r²SCAN single point with Bader charges (8 atoms, 864 k-points, spin-polarised): 3.7 min on 4 vCPUs (Intel Xeon)."]}}